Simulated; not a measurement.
{"formula": "K2EuGeSe5", "space_group": "P2_1/c", "property": "the gap and the moments in a hybrid functional", "method": {"name": "a hybrid functional, starting from the crystal as relaxed in r²SCAN+rVV10", "program": "our DFT code", "settings": {"hybrid": "r2SCAN0"}, "run_in": "r²SCAN0", "as_run": ["Our DFT code calculated the crystal as relaxed in r²SCAN+rVV10, with no atom moved and in its magnetic order, in r²SCAN0, which has 25% exact exchange at every range, with the rest of exchange and correlation from r²SCAN."], "in_general": "Bands and any moments are made self-consistent in the hybrid from the ground state's magnetic order, with atoms held and without spin–orbit coupling. The less a crystal screens, the more exact exchange it needs. In our tests against 125 nonmagnetic solids' measured gaps, HSE06 was mostly nearer where PBE0 gave under 5 eV, which averaged 0.5 too wide. PBE0 was nearer above. Beyond 6.5 eV both fell short. Our DFT code gives the levels and the moments, and our own scripts find the band edges among them.", "caveats": ["With divalent europium a hybrid's gap can depend on the code. In HSE06, on the same structures of 18 such crystals, VASP's gap was 6 to about 75% narrower than that of our DFT code, with a median of 13%. The difference was mostly about 0.2 eV, so it matters most in narrow gaps. Our DFT code is probably nearer to HSE06's own result, since its all-electron and PAW gaps agreed within 3% in three such crystals, though no independent code has confirmed that."]}, "notes": ["Our DFT code calculated the crystal as relaxed in r²SCAN+rVV10, with no atom moved and in its magnetic order, in r²SCAN0, which has 25% exact exchange at every range, with the rest of exchange and correlation from r²SCAN."], "values": {"band_gap_by_r²SCAN0_in_eV": 2.62}, "structure": {"cell": {"a": 11.747, "b": 9.885, "c": 8.801, "beta": 90.51}, "sites": [["K", "4e", 0.0417, 0.2042, 0.0223], ["K", "4e", 0.1985, 0.5496, 0.8705], ["Eu", "4e", 0.4844, 0.2283, 0.1029], ["Ge", "4e", 0.2525, 0.0175, 0.7985], ["Se", "4e", 0.0687, 0.5123, 0.1979], ["Se", "4e", 0.2531, 0.6425, 0.5037], ["Se", "4e", 0.2894, 0.2425, 0.8662], ["Se", "4e", 0.4066, 0.537, 0.1355], ["Se", "4e", 0.4181, 0.5649, 0.67]], "relaxed_in": "r²SCAN+rVV10", "starting_structure": "a measured one from the Crystallography Open Database"}, "notes_on_the_results": {"notes": ["Band gap (r²SCAN0): 2.62 eV, direct, at a point near k = (0.2, 0, 0.28). Both edges belong to the majority spin. The valence bands are as high at the zone-boundary point k = (0, 0.5, 0), to within 0.01 eV. r²SCAN+rVV10's own gap is 0.28 eV, and direct. Here k is in the reciprocal axes of the conventional cell. With divalent europium this gap depends on the code: VASP's is usually narrower than our DFT code's.", "Moments in r²SCAN0: Eu 6.93 (6.82 before) μB, with a net moment of 7.00 μB per formula unit."]}, "run_times": {"this_calculation": ["Our DFT code, r²SCAN0 single point (36 atoms, 4 k-points, spin-polarised): 60 s on 32 vCPUs (Intel Xeon).", "Our DFT code, r²SCAN0 single point with band energies, 3 runs (36 atoms, 4 k-points, spin-polarised): from 3.5 min (bands at 11 k-points) to 7.0 min (bands at 10 k-points) on 32 vCPUs, summing to 16 min.", "Together these used 9.1 vCPU-hours."]}}